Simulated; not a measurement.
{"step": "C2H2* → CHC* + H*", "covered_by": "Al*, 16 in the cell, or 15.8 a nm²", "face": "RhAl(110)", "about": "Part of a network of reactions for the thermal atomic layer deposition of RhAl on itself. The slab was cut from the crystal at rev-vdW-DF2's lattice (a = 2.990 Å), and is 6.4 Å thick, with its lowest 50% of atoms held and Al and Rh outermost. In rev-vdW-DF2 it had the lowest surface energy of 8 endings of 5 low-index faces that aren't polar, each in its smallest cell, at chemical potentials midway between those of the film's equilibria with its two neighbouring solids. In rev-vdW-DF2's tests of this slab with Cl, CO and an adatom, a finer k-mesh than the energies' moved an energy of adsorption by up to 0.04 eV (2.3%), a wider cell (where the site was the same) by 0.009 eV (0.5%), and more held layers by 0.06 eV (3.7%), where the percentages are of those energies' mean size.", "method": "Plane-wave PAW DFT in our DFT code. rev-vdW-DF2 made the structures and vibrations, from starts that learned potentials proposed, and r²SCAN+rVV10, optB88-vdW and RPBE are single points on those structures. optB88-vdW is close kin to rev-vdW-DF2, so their agreement shows little. RPBE has no dispersion, so it binds large fragments too weakly, to the slab and to each other. A star marks what is adsorbed. Energies are electronic, with no zero-point energy unless they say so. PET-MAD ran with D3 dispersion. The slab is Al32Rh32, with its lowest 32 atoms held, in a cell of 1.01 nm² by 25 Å, with a dipole correction. Its k-mesh is 2×2 shifted for structures and 3×3 for energies, which are extrapolated from a Gaussian smearing of 0.2 eV. Each energy had a search for lower electronic states. rev-vdW-DF2's also tested for a magnet, and the other methods have spin only where it found one. In a bond or a structure the slab's atoms are marked (s) and the layer's (l), and z is from the slab's highest atom under the layer alone. Atoms count as bonded within 1.22 times the sum of their covalent radii plus 0.1 Å, and hollows of different stacking aren't told apart. Wavenumbers are with the slab held still, so by the reduced mass the stretch of a bond to one of its atoms is too low, by up to about half where that atom is much the lighter. The layer is held still too, so the stretch of a heavy atom's bond to one of its light atoms can be several times too low. The layer serves as the surface. Its atoms stay near their places in the lowest arrangement found in which all touch the slab, and none of the slab's moves by over about 1.8 Å. Each energy is taken against that layer alone. Whatever the equation names is added to the whole layer. Whether such a layer would form, or last at a process's temperature, isn't tested here. Each reactant and product is at its lowest found, in a cell of its own with the whole layer.", "the_layer_alone_in_rev-vdW-DF2": {"copies_by_their_bonds": {"Al to 1 Al and 1 Rh": 4, "Al to 1 Al and 2 Rh": 4, "Al to 2 Al and 1 Rh": 4, "Al to 2 Al": 2, "Al to 2 Al and 2 Rh": 2}, "contacts_of_bonding_length_between_copies": {"Al–Al": 48}}, "search": "The learned potential PET-MAD began 18 scans and 40 guesses with the bonds half made, and refined the lowest. DFT tried 3 of its lowest paths, and a lower one may exist. Moves between sites are taken to be faster than the step.", "known_errors": ["Against 15 barriers of small molecules on Ru, Rh, Ir and NiAl, derived from measurements (three are those of functionals that match molecular beams, one of them RPBE), the mean absolute error was 0.41 eV (46% of the mean size) in rev-vdW-DF2, 0.50 (55%) in r²SCAN+rVV10, 0.35 (39%) in optB88-vdW and 0.16 (18%) in RPBE. On average rev-vdW-DF2 put the 7 from the gas 0.56 eV (77%) too low, the 5 splittings on the surface 0.29 eV (31%) too low and the 3 recombinations 0.28 eV (22%) too high. In rev-vdW-DF2, 29 differences between them of over 0.2 eV (0.87 on average) were 58% off, and 86% had the right sign. So rev-vdW-DF2 missed our pass mark (0.2 eV and 25%, with differences under 50% off and 85% right in sign). RPBE met it. Trends between faces are barely tested. No measured case had a halogen, a precursor or a large ligand, or was on Mo or a silicide.", "That check is of clean faces. Among spectators only two values were checked, water's binding among O on Ru and CO's barrier to burning among O on Rh (with 0.44 of a layer, against the measured 0.5), and the mean absolute error was 0.18 eV (20% of the mean size) in rev-vdW-DF2, 0.33 (37%) in r²SCAN+rVV10, 0.18 (21%) in optB88-vdW and 0.27 (30%) in RPBE. These are too few for a pass.", "A lower arrangement may exist. A fragment that is no step's reactant has seldom had such a start.", "Of 161 random states and tops on covered faces, a search twice as long from another seed found one lower by over 0.1 eV for 29 (18%), by 1.12 eV at most, and only a higher one for 25. It found one for 1 of the 2 that had none.", "In 14 random cases with no spin in the narrower cells, VASP's r²SCAN+rVV10 gave the saddles' heights over their two ends within 0.008 eV of this program's on average (1.0% of their mean size), and 0.04 eV at worst."], "outcome": "The top is a saddle that was converged on DFT's forces, with a negative curvature along its mode. DFT relaxations from its two sides gave the structures before and after it. Those could stop at 0.05 eV/Å, so either may be a shelf and no true minimum.", "top_above_the_reactants_eV": {"covered": {"rev-vdW-DF2": 1.69, "r²SCAN+rVV10": 1.86, "optB88-vdW": 1.64, "RPBE": 1.6, "range": "0.26 eV, 15% of their mean size (0.22 eV without RPBE)"}, "clean": {"rev-vdW-DF2": 1.49, "r²SCAN+rVV10": 1.56, "optB88-vdW": 1.54, "RPBE": 1.53}}, "top_above_the_free_molecule_eV": {"covered": {"rev-vdW-DF2": -0.29, "r²SCAN+rVV10": -0.27, "optB88-vdW": -0.37, "RPBE": 0.5, "range": "0.87 eV, 243% of their mean size (0.10 eV without RPBE)", "signs": "differ, but only by RPBE's"}, "clean": {"rev-vdW-DF2": -0.89, "r²SCAN+rVV10": -1.11, "optB88-vdW": -0.7, "RPBE": -0.17}}, "top_above_the_products_eV": {"covered": {"rev-vdW-DF2": 0.91, "r²SCAN+rVV10": 0.61, "optB88-vdW": 1.11, "RPBE": 0.91, "range": "0.50 eV, 56% of their mean size (0.50 eV without RPBE)"}, "clean": {"rev-vdW-DF2": 1.03, "r²SCAN+rVV10": 1.11, "optB88-vdW": 1.06, "RPBE": 0.97}}, "reaction_energy_eV": {"covered": {"rev-vdW-DF2": 0.78, "r²SCAN+rVV10": 1.25, "optB88-vdW": 0.53, "RPBE": 0.68, "range": "0.72 eV, 89% of their mean size (0.72 eV without RPBE)", "signs": "agree"}, "clean": {"rev-vdW-DF2": 0.45, "r²SCAN+rVV10": 0.45, "optB88-vdW": 0.48, "RPBE": 0.56}}, "rise_of_the_top_from_the_clean_face_eV": {"rev-vdW-DF2": 0.6, "r²SCAN+rVV10": 0.84, "optB88-vdW": 0.34, "RPBE": 0.68, "range": "0.50 eV, 81% of their mean size (0.50 eV without RPBE)", "signs": "agree"}, "rates": {"about": "By transition-state theory, at kT/h over the highest in free energy of the top and the two sides, with no tunnelling, diffusion or count of equivalent paths. Where two fragments meet, a constant is per site, and is to be multiplied by both coverages. The adsorbate's atoms vibrate harmonically on a rigid slab, with imaginary modes and those under 50 cm⁻¹ raised to that, which understates the entropy of what is loosely bound. They leave out the layer's own vibrations and the entropy of its arrangements.", "°C": [200, 300, 400], "forward": {"rev-vdW-DF2_zero_point_change_to_the_top_eV": -0.16, "rev-vdW-DF2_prefactor_over_the_top_at_300_°C_per_s": "7.6e+12", "log10_rate_constant_per_s": {"rev-vdW-DF2": [-3.6, -0.6, 1.4], "r²SCAN+rVV10": [-5.3, -2.1, 0.2], "optB88-vdW": [-3.0, -0.2, 1.8], "RPBE": [-2.5, 0.2, 2.2], "range": [2.8, 2.3, 2.0], "range_without_RPBE": [2.3, 1.9, 1.6]}}, "backward": {"rev-vdW-DF2_zero_point_change_to_the_top_eV": -0.04, "rev-vdW-DF2_prefactor_over_the_top_at_300_°C_per_s": "6.7e+12", "log10_rate_constant_per_s": {"rev-vdW-DF2": [3.5, 5.1, 6.3], "r²SCAN+rVV10": [6.7, 7.8, 8.6], "optB88-vdW": [1.4, 3.4, 4.8], "RPBE": [3.5, 5.1, 6.3], "range": [5.3, 4.4, 3.8], "range_without_RPBE": [5.3, 4.4, 3.8]}}, "from_the_gas": {"about": "Of an ideal gas that is trapped at every collision, and then either leaves or takes this step, on 15 sites a nm².", "collisions_per_site_and_s_at_10_Pa": [16000.0, 14000.0, 13000.0], "log10_chance_per_collision": {"rev-vdW-DF2": [-0.2, -0.6, -1.0], "r²SCAN+rVV10": [-0.3, -0.7, -1.1], "optB88-vdW": [0.0, -0.2, -0.5], "RPBE": [-8.2, -7.4, -6.8], "range": [8.2, 7.2, 6.3], "range_without_RPBE": [0.3, 0.5, 0.6]}}}, "in_rev-vdW-DF2": {"apart": {"C2H2*": "C to 3 Al (×2)", "CHC*": "C to 3 Al; C to 2 Al", "H*": "H to 1 Al"}, "along_the_path": {"before": {"eV_against_the_top_on_the_structures_mesh": -1.6, "parting_C3–H4_Å": 1.1, "bonded": "C to 2 Al (×2)"}, "top": {"eV_against_the_top_on_the_structures_mesh": 0.0, "parting_C3–H4_Å": 1.8, "bonded": "C to 2 Al; C to 3 Al; H to 1 Al"}, "after": {"eV_against_the_top_on_the_structures_mesh": -0.61, "parting_C3–H4_Å": 2.97, "bonded": "C to 2 Al; C to 3 Al; H to 1 Al"}}, "at_the_top": {"bonds_to_the_slab_Å": {"C1–Al(l)": [2.02, 2.05], "C3–Al(l)": [2.01, 2.01, 2.37], "H4–Al(l)": [1.68]}, "own_bonds_Å": {"C1–H2": 1.1, "C1–C3": 1.41}, "bader_charge_e": "not given, as its basins were doubtful", "work_function_eV": {"the_layer_alone": 4.21, "with_it": 4.31}, "wavenumbers_cm-1": "831i 284 351 402 432 485 602 715 1019 1174 1518 2950", "structure_Å": "C1 0.00 0.00 3.70; H2 -0.76 0.21 4.46; C3 1.06 0.88 3.42; H4 2.35 0.78 4.68; Al(l) -0.74 0.64 1.89; Al(l) 0.27 -1.74 2.72; Al(l) 1.50 2.27 2.04; Al(l) 2.87 0.03 3.27"}}, "doubts": ["Some of these results are doubtful; see the notes after them."], "notes_on_the_results": {"doubts": ["C2H2* moves distant atoms of the slab or the layer by up to 0.69 Å, so its energy may include a change of the face itself.", "CHC* moves an atom of the slab or the layer by 1.55 Å, so it doesn't simply lie on the face as that was cut.", "In rev-vdW-DF2 2 of 5 starts of CHC* didn't stay as they were. The lowest of those moved an atom of the surface by 1.8 Å, 0.09 eV above the given state.", "H* moves an atom of the slab or the layer by 0.92 Å, so it doesn't simply lie on the face as that was cut.", "The top moves an atom of the slab or the layer by 1.12 Å, so it doesn't simply lie on the face as that was cut."]}, "run_times": ["a search for a fragment's layers with the learned potential PET-MAD (84 atoms): 952 s on 16 vCPUs (AMD EPYC).", "anneals by molecular dynamics, and relaxations with a learned potential, and not DFT (80 atoms): 127 s on one shared H100.", "relaxations with a learned potential, and not DFT (80 atoms): 1 s on one shared H100.", "rev-vdW-DF2 relaxation of a slab in our DFT code, 3 runs (80 atoms): 39 to 79 s each on 16 vCPUs (AMD EPYC).", "rev-vdW-DF2 single point on a slab in our DFT code, with a search for lower electronic states, 4 runs (80 to 84 atoms): 18 to 218 s each on 16 vCPUs (AMD EPYC).", "a search for a fragment's poses with the learned potential PET-MAD (84 atoms): 188 s on 16 vCPUs (AMD EPYC).", "a search for a step's saddles with the learned potential PET-MAD (84 atoms): 536 s on 16 vCPUs (Intel Xeon).", "rev-vdW-DF2 search for a saddle and its ends in our DFT code, with the learned potential PET-MAD choosing the steps (84 atoms): 657 s on 16 vCPUs (AMD EPYC).", "r²SCAN+rVV10 single point on a slab in our DFT code, with a search for lower electronic states, 2 runs (80 to 84 atoms): 91 to 125 s each on 16 vCPUs (AMD EPYC).", "optB88-vdW single point on a slab in our DFT code, with a search for lower electronic states, 2 runs (80 to 84 atoms): 45 to 77 s each on 16 vCPUs (Intel Xeon).", "RPBE single point on a slab in our DFT code, with a search for lower electronic states, 2 runs (80 to 84 atoms): 74 to 141 s each on 16 vCPUs (Intel Xeon).", "rev-vdW-DF2 force constants of an adsorbate by finite differences in our DFT code (84 atoms): 374 s on 16 vCPUs (AMD EPYC)."]}